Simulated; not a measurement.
{"formula": "Zn2Ge3O8", "space_group": "C2/m", "property": "effective masses", "method": {"name": "r²SCAN without spin–orbit coupling or phonons, as the bare bands' conductivity masses, averaged over each edge's carriers at 300 K", "program": "The DFT code and BoltzTraP2 26.3.1", "known_error": "In our tests against HSE06 with spin–orbit coupling, r²SCAN's mean masses were 8% off for the electrons of 12 semiconductors and 13% off for the holes of nine, which were mostly too light."}, "notes": ["A carrier's mass is the harmonic mean over directions.", "The distance to the next band is the least at one k-point, among the states within 0.1 eV of the edge.", "Values are capped at 50 mₑ. A heavier mass is only rough, and the interpolation's noise can make it far too light.", "Coordinates of k are in the reciprocal axes of the conventional cell.", "The remaining notes are on the crystal's structure and ground state.", "The gap in r²SCAN is typically 20 to 30% too narrow, by our tests."], "caution": "The crystal's structure or ground state is in some doubt; see the notes after the results.", "structure": {"cell": {"a": 9.794, "b": 5.693, "c": 4.926, "beta": 101.47}, "sites": [["Zn", "4i", 0.2929, 0, 0.9027], ["Ge", "2a", 0, 0, 0], ["Ge", "4h", 0, 0.2578, 0.5], ["O", "4i", 0.0993, 0, 0.3664], ["O", "4i", 0.3944, 0, 0.6006], ["O", "8j", 0.1137, 0.2261, 0.8645]], "relaxed_in": "r²SCAN", "starting_structure": "a calculated one from the Alexandria database"}, "values": {"electron_mass_mₑ": 0.3, "electron_masses_by_direction_mₑ": {"along b": 0.27, "at 2° from c": 0.28, "at 2° from the normal to the bc plane": 0.34}, "electron_density_of_states_mass_mₑ": 0.29, "effective_density_of_conduction_states_at_300_K_per_cm3": 4e+18, "conduction_bottom_at": "Γ", "distance_to_the_next_conduction_band_eV": 3.69, "hole_mass_mₑ": 2.0, "hole_masses_by_direction_mₑ": {"along b": 0.89, "at 3° from a": 2.6, "at 3° from the normal to the ab plane": "over 50"}, "hole_density_of_states_mass_mₑ": 4.0, "effective_density_of_valence_states_at_300_K_per_cm3": 2e+20, "valence_top_at": "zone-boundary point k = (0, 0, 0.5)", "distance_to_the_next_valence_band_eV": 0.53}, "ground_state": {"method": "r²SCAN", "program": "dft", "energy_above_hull_meV_per_atom": 34, "magnetic_order": "none"}, "notes_on_the_results": {"notes": ["Holes, whose edge lies at the zone-boundary point k = (0, 0, 0.5): 0.89 mₑ along b, 2.62 at 3° from a and 65 at 3° from the normal to the ab plane, with a harmonic mean of 1.97. Their density-of-states mass, with all bands and valleys, is 4.04 mₑ. At the edge's own wavevector, the next band lies 0.90 eV lower. Among the states within 0.1 eV of the edge, that vertical distance falls to about 0.53 eV.", "The remaining notes are on the crystal's structure and ground state.", "Another structure of this formula, one from the Materials Project in space group P4_332, lies 28 meV per atom below the crystal."]}, "run_times": {"this_property": ["r²SCAN single point with band energies (13 atoms, 64 k-points, bands at 113 k-points): 12 s on 4 vCPUs (AMD EPYC).", "r²SCAN single point with band energies, 4 runs (13 atoms, 64 k-points): from 7 s to 11 s (both of those: bands at 320 k-points) on 16 vCPUs (AMD EPYC), summing to 35 s.", "BoltzTraP2, band interpolation and Boltzmann transport (13 atoms, 3 bands, 623 irreducible k-points): 11 s on 4 vCPUs (AMD EPYC).", "Together these used 11 vCPU-minutes."]}}